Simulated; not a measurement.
{"formula": "Ca2BiO2(AsO4)", "space_group": "Cmc2_1", "property": "point defect", "of": {"defect": "Sm on Ca's site"}, "method": {"name": "r²SCAN supercell at one k-point, searched from several starting structures in PBEsol, corrected for its size, and set against HSE06's band edges, with the 4f electrons of Sm held in the core, as many as Sm³⁺ has", "program": "VASP 6.6.1, with our DFT code for the band edges and the permittivity, and pydefect 0.10.1 for the correction", "known_error": "This sort of defect wasn't checked systematically, but donors' levels deeper than 0.1 eV were 0.4 eV from measured ones on average, and anion vacancies' 0.6 eV; any level at which the 4f shell of Sm gains or loses an electron is missing, and so is any charge that needs one; formation energies were 0.5 eV off for Schottky and Frenkel pairs, nearly all in halides, and a like calculation of neutral oxygen vacancies was 0.8 eV off."}, "notes": ["Charges from +1 to −1 were calculated, in a supercell of 80 atoms whose images lie 10.5 Å apart. There, at one mean-value k-point, away from Γ, VASP relaxed eleven defect structures with PBEsol, and then, with r²SCAN, the best at each charge that the defect held. A relaxation stops, often at its first step in the second functional, once it is predicted to gain under 4 meV more in the first or 8 meV in the second, and that gain is counted. One that runs out of steps may have up to 50 meV left. The size correction (after Kumagai and Oba) uses a static permittivity of 9.8 to 14.9 by axis.", "The 4f electrons of Sm are held in the core, so any band edge, level or trapping that they would bring is left out.", "Only the nearest neighbours are listed, so longer bonds may be left out. In such a compound of Bi, HSE06's gap may be too wide as well as too narrow, and the levels' depths err with it. The edges' error also passes into the formation energies of charged states, and of those with a shallow or localised carrier.", "The remaining notes are on the crystal's structure and ground state.", "With spin–orbit coupling a gap in r²SCAN is usually too narrow, so it needn't be nearer the real one than the gap without."], "caution": "Some of these results are doubtful; see the notes after them.", "values": {"host_band_gap_eV": 4.53, "stable_charges": null, "transition_levels": [{"charges": "+1/0", "above_valence_band_eV": null, "below_conduction_band_eV": null}, {"charges": "0/-1", "above_valence_band_eV": null, "below_conduction_band_eV": null}], "formation_energy_with_fermi_level_at_valence_band_top_eV": {"+1": -2.03, "0": null, "-1": 4.62}, "formation_energy_with_fermi_level_in_mid_gap_eV": null, "growth_for_these_energies": {"favours_the_defect": "most", "chemical_potentials_from_elements_at_0_K_eV": {"Sm": -6.09, "Ca": -4.62}, "in_equilibrium_with": ["elemental Bi", "solid Sm₂O₃ from the Materials Project", "solid SmAsO₄ from the Materials Project", "solid SmBiO₃ from Alexandria"]}, "unpaired_electrons_outside_4f_shells": {"+1": 0, "0": 1, "-1": 0}}, "structure": {"cell": {"a": 8.872, "b": 11.927, "c": 5.553}, "sites": [["Ca", "8b", 0.1973, 0.1061, 0], ["Bi", "4a", 0, 0.4099, 0.0096], ["As", "4a", 0, 0.1821, 0.4561], ["O", "4a", 0, 0.0522, 0.3276], ["O", "4a", 0, 0.1823, 0.7599], ["O", "8b", 0.1523, 0.4977, 0.7498], ["O", "8b", 0.1566, 0.2447, 0.344]], "relaxed_in": "r²SCAN", "starting_structure": "a measured one from the Crystallography Open Database"}, "ground_state": {"method": "r²SCAN", "program": "our DFT code", "energy_above_hull_meV_per_atom": 0, "magnetic_order": "none"}, "notes_on_the_results": {"notes": ["Aligned by the mean electrostatic potential, HSE06's valence-band top lies 0.47 eV below r²SCAN's, and its conduction-band bottom 0.28 eV above r²SCAN's, whose gap is 3.78 eV with the supercell's settings. These values leave out spin–orbit coupling, which narrows the ground state's gap by 0.35 eV. Unless it is said below, a deep level stays put while those edges move, so its depth changes by that edge's shift.", "At a charge of +1, it has 7 O at 2.27 to 2.55 Å, where Ca had 7 O at 2.29 to 2.75 Å. At a charge of −1, it has 7 O at 2.29 to 2.64 Å, where Ca had 7 O at 2.29 to 2.75 Å, and one O atom has moved 0.8 Å away from the defect's site. At a charge of 0 the defect has the localised electron. 28% of its orbital is on one As, with 62% in all on three O nearby. The As's 4 bonds to O, of 1.69 to 1.72 Å, lengthen by between 0.07 and 0.16 Å. The As moves 0.27 Å relative to those neighbours.", "The following capture's numbers are only for information, and aren't settled, since the energy of one of its two charges isn't. At a charge of 0 the defect can capture a hole from the valence-band top, which frees 3.23 eV. The atoms then move, by 3.8 amu^½ Å in mass-weighted distance, and give 2.12 eV to phonons, so the emission peaks at 1.10 eV. Of that relaxation, 0.29 eV is the correction for the cell's size, mostly for the ions' polarisation beyond it. The motion and its forces are only those within the cell. By the forces that set off that motion, the phonons' mean energy is 57 meV, and so the Huang–Rhys factor is 37. That makes the band 0.82 eV wide at half its height in the cold, and 0.92 eV at 300 K. The two states' parabolas cross 0.14 eV up, which is the classical barrier to capture without light. Any error in HSE06's gap passes into these energies.", "At a charge of 0 the electron is loosely trapped. In our tests such ones came out up to 1.1 eV deeper than in HSE06, so that charge's energy and levels aren't settled. That charge may be the lowest in mid-gap, so the energy there isn't settled.", "These numbers aren't settled, and are only for information. The charges that came out stable are +1, 0 and −1. With the Fermi level at the valence-band top, the formation energy came out at 1.20 eV at a charge of 0. A localised carrier's energy is from an orbital of the distorted cell without it, and moves with its band edge from r²SCAN to HSE06. Counted from the valence-band top, the runs put the level (+1/0) at 3.23 eV and the level (0/−1) at 3.42 eV. In mid-gap the formation energy came out at 0.24 eV.", "O₂ is taken as no richer than at 1000 K and 1 bar, and all else is at 0 K. With the Fermi level less than 2.03 eV above the valence-band top its energy is below zero, so it would form until it had pushed the Fermi level back.", "The remaining notes are on the crystal's structure and ground state.", "Without spin–orbit coupling, a wide gap in r²SCAN of an oxide of Bi is typically within about 10% of the measured edge of absorption."]}, "run_times": {"this_property": ["Our DFT code, r²SCAN single point (20 atoms, 36 k-points): 14 s on 4 vCPUs (AMD EPYC).", "Our DFT code, HSE06 single point with band energies (20 atoms, 36 k-points, bands at 2 k-points): 82 s on 16 vCPUs (AMD EPYC).", "Our DFT code, r²SCAN single point with band energies (20 atoms, 64 k-points, bands at 4 k-points): 23 s on 4 vCPUs (AMD EPYC).", "Our DFT code, r²SCAN DFPT Γ-point phonons, permittivity and Born charges with their ground state (20 atoms, 36 k-points, further k-points of its own for the field's response): 98 s on 4 vCPUs (AMD EPYC 9R45).", "pydefect, finite-size charge corrections, 19 runs: 2 to 4 s each on 4 vCPUs, summing to 51 s.", "Its runs, timed or not, include those on the perfect crystal, and any on an element, but not those behind its hull of competing phases."]}}